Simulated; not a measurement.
{"formula": "Ag6Au5In", "space_group": "Immm", "property": "electric field gradients and quadrupole couplings", "method": {"name": "r²SCAN", "program": "dft", "known_error": "In our tests on 74 crystals, 83 quadrupole couplings of various elements lay typically 10% from the measured ones, and within 25% four times in five, though small ones can be far off."}, "notes": ["Spin–orbit coupling is left out, which can move the gradients at and beside Au and In. In our tests it moved some heavy elements' by next to nothing, and Bi's in Bi₂Se₃ by over half."], "caution": "Some of these results are doubtful; see the notes after them.", "structure": {"cell": {"a": 4.118, "b": 8.375, "c": 12.313}, "sites": [["Ag", "4g", 0, 0.2431, 0], ["Ag", "8l", 0, 0.2535, 0.3323], ["Au", "2b", 0, 0.5, 0.5], ["Au", "4i", 0, 0, 0.1684], ["Au", "4j", 0.5, 0, 0.3353], ["In", "2c", 0.5, 0.5, 0]], "relaxed_in": "r²SCAN", "starting_structure": "a calculated one from the Alexandria database"}, "values": {"sites": null}, "ground_state": {"method": "r²SCAN", "program": "dft", "energy_above_hull_meV_per_atom": 12, "magnetic_order": "none"}, "notes_on_the_results": {"notes": ["The gradients are for atoms at rest. Vzz is the tensor's principal value of largest size, in 10²¹ V/m², and η its asymmetry. C_Q is the size of eQVzz/h, for ¹⁹⁷Au, which has spin 3/2 and Q = +547 mb (Stone, IAEA, INDC(NDS)-0833, 2021). A site's number counts its element's sites in the structure's order. None is given as a value, since a gradient at Au didn't settle.", "At Au1, Vzz = +5.07 along b and η = 0.13, so ¹⁹⁷Au has C_Q = 67.1 MHz and its NQR line at 33.7 MHz. A coarser mesh of k-points changes it by 8%.", "At Au2, Vzz = +4.13 along b and η = 0.03, so ¹⁹⁷Au has C_Q = 54.7 MHz and its NQR line at 27.3 MHz. A coarser mesh of k-points changes it by 13%.", "The gradient at Au3 didn't settle, since its Vzz of about −1.05 changes by 0.63 on a coarser mesh of k-points.", "By Löwdin's projections, Au1's d orbitals hold 9.79 electrons, and dxy + dx²−y² − (dxz + dyz)/2 − dz² is −0.01, with z along the axis of Vzz; Au2's d orbitals hold 9.79 electrons, and dxy + dx²−y² − (dxz + dyz)/2 − dz² is −0.01, with z along the axis of Vzz. These counts move charge from anions to cations, so they compare only between sites with like neighbours, and to about 0.03 electron. A positive imbalance makes Vzz more positive, but uneven p orbitals, which aren't counted, often outweigh it.", "Vzz at other sites: Ag1 +1.90, Ag2 +1.90 (with η = 0.95, so of unsure sign), In +1.43. Vzz at In is unsure, since it changes much with the k-points.", "At another element's site that isn't called unsure, a coarser mesh of k-points may change the gradient by up to a quarter, or by 0.04 × 10²¹ V/m² where it is small."]}, "run_times": {"this_property": ["r²SCAN single point with electric field gradients (12 atoms, 864 k-points, 800 eV cutoff): 35 s on 16 vCPUs (AMD EPYC).", "r²SCAN single point with electric field gradients (12 atoms, 384 k-points, 800 eV cutoff): 2.1 min on 4 vCPUs (Intel Xeon).", "r²SCAN single point (12 atoms, 384 k-points): 49 s on 4 vCPUs (AMD EPYC).", "Together these used 21 vCPU-minutes."]}}